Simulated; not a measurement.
{"formula": "TiP2Se6", "space_group": "Fdd2", "property": "refractive index and optical absorption", "method": {"name": "r²SCAN+rVV10 by independent particles, moved to HSE06's gap, without excitons, local fields, phonons or spin–orbit coupling", "program": "dft", "known_error": "In our tests on 54 crystals with direct gaps over 1.2 eV, it missed the refractive index measured below the gap by 3% on average, while Abbe numbers were about a quarter too high, and absorption near the edge was often only half the measured."}, "notes": ["The onsets share the error of HSE06's gap. In our tests on 150 semiconductors to which it gave 1 to 4 eV, HSE06 missed the measured gap by 0.3 eV on average, and was up to about 1 eV too narrow in ionic ones.", "Coordinates of k are in the reciprocal axes of the conventional cell.", "The remaining notes are on the crystal's structure and ground state.", "The gap in r²SCAN+rVV10 is typically 20 to 30% too narrow, by our tests."], "values": {"refractive_index_at_long_wavelengths": 2.74, "electronic_permittivity": 7.53, "refractive_index_at_589_nm": 3.46, "refractive_index_at_589_nm_by_polarisation": {"along a": 3.15, "along b": 3.46, "along c": 3.78}, "birefringence_at_long_wavelengths": 0.356, "birefringence_at_589_nm": 0.637, "abbe_number": null, "onset_of_direct_absorption_at_1_per_μm_eV": 1.95, "onset_above_band_gap_eV": 0.02, "onset_of_direct_absorption_at_10_per_μm_eV": 2.06, "direct_absorption_at_589_nm_per_μm": 12, "efficiency_of_an_ideal_solar_cell_0.5_μm_thick_by_direct_absorption_percent": 23.5}, "structure": {"cell": {"a": 7.927, "b": 11.412, "c": 22.204}, "sites": [["Ti", "8a", 0, 0, 0], ["P", "16b", 0.1085, 0.061, 0.1625], ["Se", "16b", 0.0056, 0.2373, 0.1738], ["Se", "16b", 0.016, 0.2245, 0.9904], ["Se", "16b", 0.0124, 0.2713, 0.3274]], "relaxed_in": "r²SCAN+rVV10", "starting_structure": "a guess, made by putting other elements into another crystal's structure, and relaxing or resizing it with learned potentials"}, "ground_state": {"method": "r²SCAN+rVV10", "program": "dft", "energy_above_hull_meV_per_atom": 0, "magnetic_order": "none"}, "notes_on_the_results": {"notes": ["Every transition is moved up by 0.65 eV, which makes the least direct gap 1.95 eV, as in HSE06. The band gap in HSE06 is 1.93 eV, and without phonons nothing is absorbed between the two.", "The transition across r²SCAN+rVV10's least direct gap, at a point near k = (0.5, 0.1, 0), is weak: its Kane energy 2|p|²/m is 0.44 eV, as a mean over polarisations (0.09 along a, 0.12 along b and 1.1 along c). The first transition at that point whose mean Kane energy is 1 eV or more lies 0.72 eV higher.", "The polarisations' onsets lie close together: their spread, from where one reaches 1 per μm to where all do, is 0.03 eV.", "Up to 9 eV, the mean ε₂, smoothed by 0.1 eV, has peaks of 8.8 at 2.7 eV, 7.7 at 5.1 eV and 5.5 at 7.8 eV.", "Light of 589 nm lies above the direct gap, so the index there is the real part of a complex one, which we haven't tested and which can change fast with the wavelength. The mean index doesn't rise from 656 nm to 486, where it is 3.35 and 3.31, so it has no Abbe number.", "Sunlight (AM1.5G) offers 16.1 mA/cm² above the band gap of 1.93 eV, of which a film 500 nm thick on a mirror, with no reflection at its front, absorbs 15.6. With only the radiative loss of a perfect absorber with that gap, a film's efficiency would be 23.5%."]}, "run_times": {"this_property": ["HSE06 single point with band energies (18 atoms, 32 k-points, bands at 4 k-points): 52 s on 32 vCPUs (AMD EPYC).", "r²SCAN+rVV10 single point with independent-particle optics (18 atoms, 32 k-points, 218 bands, k·p interpolation between the k-points): 2.1 min on 4 vCPUs (AMD EPYC).", "r²SCAN+rVV10 single point with independent-particle optics (18 atoms, 32 k-points, 1 k-point for the optics, 38 empty bands): 86 s on 4 vCPUs (AMD EPYC).", "Together these used 42 vCPU-minutes."]}}